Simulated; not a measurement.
{"formula": "CrRhTe4", "space_group": "P2/m", "property": "magnetic moments under pressure", "method": {"name": "r²SCAN+rVV10, from cells of slightly less and more volume with the shape and atoms relaxed, at 0 K", "program": "dft", "known_error": "In our tests of r²SCAN on three strongly magnetic metals, the net moment's fall with pressure was within 12% of the measured one in two of them, but three times too small in YFe₂, and in 29 crystals whose d ln m/d ln V was 1 or more, another meta-GGA found no magnetic order in half, and typically differed by a factor of two in the rest."}, "notes": ["Its molecules, chains or layers are only weakly bound to one another, so the modulus, and any slope per GPa, is rough.", "The values leave out spin–orbit coupling.", "The remaining notes are on the crystal's structure and ground state.", "r²SCAN+rVV10 can give a metal moments that are too large, or that the real one lacks, and can choose the wrong order."], "structure": {"cell": {"a": 5.744, "b": 3.911, "c": 6.68, "beta": 90.39}, "sites": [["Cr", "1a", 0, 0, 0], ["Rh", "1f", 0, 0.5, 0.5], ["Te", "2m", 0.2512, 0, 0.6597], ["Te", "2n", 0.259, 0.5, 0.1706]], "relaxed_in": "r²SCAN+rVV10", "starting_structure": "a calculated one from the Alexandria database"}, "values": {"log_moment_slope_with_log_volume": 0.35, "hydrostatic_bulk_modulus_GPa": 45.3}, "ground_state": {"method": "r²SCAN+rVV10", "program": "dft", "energy_above_hull_meV_per_atom": 58, "magnetic_order": "antiferromagnetic"}, "notes_on_the_results": {"notes": ["With 2% less and more volume (steps of 0.02 in ln V), and the shape and atoms relaxed, in the same magnetic order, the pressure changes by +0.98 and −0.83 GPa, which is a bulk modulus of 45.3 GPa. Each 1% of volume changes a by 0.64%, b by 0.14% and c by 0.21%, and the angles too.", "The integral of the spin density's size, which is 0.66 μB per atom, changes by −0.69% when squeezed and by +0.70% when stretched, so d ln m/d ln V is 0.35."]}, "run_times": {"this_property": ["r²SCAN+rVV10 relaxation in a fixed cell, 9 runs (12 atoms, 324 k-points, spin-polarised): from 48 s (1 step) to 2.8 min (3 steps) on 16 vCPUs, summing to 14 min."]}}